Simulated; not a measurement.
{"formula": "MnWO4", "space_group": "P2/c", "property": "the gap and the moments in HISS, a hybrid with two range separations", "method": {"name": "a middle-range hybrid, starting from the crystal as relaxed in r²SCAN+U (U = 1.7 eV on Mn and 3 eV on W)", "program": "dft", "run_in": "HISS", "in_general": "HISS has exact exchange only at middle range (Lucero et al., 2012). Spin–orbit coupling and zero-point motion are left out. Allowing for those, in our tests it usually beat HSE06 in main-group semiconductors above 1.5 eV (tetrahedral ones mostly within 0.3), copper and silver halides, and wide-gap ionic crystals, though there it stays too narrow. Narrower gaps were too wide, and transition-metal oxides' by up to 3 eV. The DFT code gives the levels and the moments, and our own scripts find the band edges among them.", "caveats": ["The authors of HISS fitted its three parameters partly to the band gaps of a small set of solids, and this crystal may have been among them."]}, "notes": ["The DFT code calculated the crystal as relaxed in r²SCAN+U, with no atom moved and in its magnetic order, in HISS, which has exact exchange only at middle range, on PBE: at most 36%, where two electrons are 0.8 Å apart, and none where they meet or are far apart."], "structure": {"cell": {"a": 4.824, "b": 5.771, "c": 5, "beta": 91.1}, "sites": [["Mn", "2e", 0, 0.1816, 0.25], ["W", "2f", 0.5, 0.6799, 0.25], ["O", "4g", 0.2483, 0.1263, 0.6048], ["O", "4g", 0.2898, 0.3969, 0.0578]], "relaxed_in": "r²SCAN+U (U = 1.7 eV on Mn and 3 eV on W)", "starting_structure": "a measured one from the Crystallography Open Database"}, "values": {"band_gap_by_HISS_in_eV": 4.07, "excess_of_the_least_direct_gap_over_the_band_gap_by_HISS_in_eV": 0.12}, "notes_on_the_results": {"notes": ["Band gap (HISS): 4.07 eV, indirect. The least direct gap is 4.19 eV. That is in the zone of the magnetic cell, which is twice as large as the crystal's primitive cell and folds its bands. r²SCAN+U's own gap is 2.58 eV, and its least direct gap is 2.68 eV.", "Moments in HISS: Mn 4.23 (4.18 before) μB, with a net moment of 0.00 μB per formula unit."]}, "run_times": {"this_calculation": ["HISS single point with band energies (24 atoms, 24 k-points, bands at 8 k-points, spin-polarised): 6.2 min on 16 vCPUs (AMD EPYC)."]}}